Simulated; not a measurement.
{"formula": "ScRh4In3", "space_group": "I4/mmm", "property": "electric field gradients and quadrupole couplings", "method": {"name": "r²SCAN", "program": "dft", "known_error": "In our tests on 74 crystals, 83 quadrupole couplings of various elements lay typically 10% from the measured ones, and within 25% four times in five, though small ones can be far off."}, "notes": ["The gradients are for atoms at rest. Vzz is the tensor's principal value of largest size. A coupling is the size of eQVzz/h, for the isotope's tabulated quadrupole moment Q (Stone, IAEA, INDC(NDS)-0833, 2021). A site's number counts its element's sites in the structure's order.", "Spin–orbit coupling is left out, which can move the gradients at and beside In. In our tests it moved some heavy elements' by next to nothing, and Bi's in Bi₂Se₃ by over half."], "caution": "Some of these results are doubtful; see the notes after them.", "structure": {"cell": {"a": 4.53, "c": 12.785}, "sites": [["Sc", "2a", 0, 0, 0], ["Rh", "8g", 0, 0.5, 0.1258], ["In", "2b", 0, 0, 0.5], ["In", "4e", 0, 0, 0.2495]], "relaxed_in": "r²SCAN", "starting_structure": "a calculated one from the Alexandria database"}, "values": {"sites": {"Sc": {"Vzz_1e21_V_per_m2": -0.13, "asymmetry": 0.0, "isotope": "45Sc", "quadrupole_coupling_size_MHz": 0.679, "highest_NQR_line_MHz": 0.146}, "Rh": {"Vzz_1e21_V_per_m2": 1.68, "asymmetry": 0.72}, "In1": {"Vzz_1e21_V_per_m2": 4.81, "asymmetry": 0.0, "Vzz_axis": "along c", "isotope": "115In", "quadrupole_coupling_size_MHz": 89.8, "highest_NQR_line_MHz": 15.0}, "In2": {"Vzz_1e21_V_per_m2": -1.82, "asymmetry": 0.0, "Vzz_axis": "along c", "isotope": "115In", "quadrupole_coupling_size_MHz": 34.0, "highest_NQR_line_MHz": 5.67}}}, "ground_state": {"method": "r²SCAN", "program": "dft", "energy_above_hull_meV_per_atom": 0, "magnetic_order": "none"}, "notes_on_the_results": {"notes": ["By Löwdin's projections, In1's p orbital along the axis of Vzz holds 0.68 electrons, and the two across it 0.80 each on average; In2's p orbital along the axis of Vzz holds 0.77 electrons, and the two across it 0.71 each on average. These counts move charge from anions to cations, so they compare only between sites with like neighbours, and to about 0.03 electron. In our tests an imbalance of under 0.2 electron followed the gradient poorly.", "At Sc and Rh, a coarser mesh of k-points may change the gradient by up to a quarter, or by 0.04 × 10²¹ V/m² where it is small."]}, "run_times": {"this_property": ["r²SCAN single point with electric field gradients (8 atoms, 3,087 k-points): 9 s on 16 vCPUs (AMD EPYC).", "r²SCAN single point with electric field gradients (8 atoms, 1,600 k-points): 23 s on 4 vCPUs (AMD EPYC).", "r²SCAN single point (8 atoms, 800 k-points): 17 s on 4 vCPUs (AMD EPYC).", "Together these used 5.1 vCPU-minutes."]}}